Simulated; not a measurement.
{"formula": "Sr6Sn2ON", "space_group": "Fm-3m", "property": "relaxed structure and formation energy", "method": {"name": "r²SCAN+rVV10", "program": "dft", "known_error": "On compounds with a large volume per atom in our tests, it missed measured formation enthalpies by 0.06 eV per atom and volumes by 1.7% on average. Its competing phases and elements may have used one too. Put on one zero, their energies agreed within 0.13 meV per atom in nine of ten, but about one magnetic run in fifty ended in another state."}, "notes": ["A learned potential took the relaxation's first steps, and DFT finished it. No distortion of lower symmetry was looked for, except any that an order of spins or orbitals brings, so the crystal may be unstable against one.", "The values with spin–orbit coupling rest on a further run, with no atom moved. All the others leave it out.", "The hull is built from a list of measured and predicted phases of these elements, in the same method. Most of those were relaxed by a learned potential and then loosely by DFT, which in a few left the potential's cell as it was.", "The states at the Fermi level are averaged over about 0.1 eV.", "Our list of phases has no other structure of this formula, so none was compared.", "The relaxed crystal is itself among the listed phases, one from the Materials Project."], "values": {"formation_energy_eV_per_atom": -1.304, "energy_above_hull_meV_per_atom": 0, "cohesive_energy_eV_per_atom": 3.93, "band_gap_eV": 0.0, "states_at_fermi_level_per_eV_per_atom": 0.5, "unenhanced_sommerfeld_coefficient_mJ_per_K2_per_mol_of_atoms": 1.18, "density_g_per_cm3": 4.79, "volume_Å3_per_atom": 27.51, "magnetic_order": "none", "formation_energy_with_spin_orbit_eV_per_atom": -1.306, "band_gap_with_spin_orbit_eV": 0.0, "states_at_fermi_level_with_spin_orbit_per_eV_per_atom": 0.45, "dimensions_of_bonding": 3, "is_polar": false, "nearest_neighbours_Å": {"Sr–N": 2.56, "Sr–O": 2.6, "Sr–Sn": 3.65}, "neighbours": {"Sr": "1 N at 2.56 Å, 1 O at 2.60 Å (N–Sr–O 180°), 8 Sr (4 at 3.62 and 4 at 3.68 Å) and 4 Sn at 3.65 Å", "Sn": "12 Sr at 3.65 Å [cuboctahedron]", "O": "6 Sr at 2.60 Å [OSr₆ octahedron]", "N": "6 Sr at 2.56 Å [NSr₆ octahedron]"}, "lowest_mixture_of_other_formulas": [{"formula": "Sr9Sn3N2", "space_group": "P-3m1", "share_of_atoms": 0.35, "formation_energy_eV_per_atom": -0.829, "structure_is_from": "Alexandria"}, {"formula": "Sr7Sn3N2", "space_group": "Pmna", "share_of_atoms": 0.3, "formation_energy_eV_per_atom": -0.853, "structure_is_from": "OQMD"}, {"formula": "Sr3SnO", "space_group": "Pm-3m", "share_of_atoms": 0.25, "formation_energy_eV_per_atom": -1.744, "structure_is_from": "the Materials Project"}, {"formula": "SrO", "space_group": "Fm-3m", "share_of_atoms": 0.1, "formation_energy_eV_per_atom": -3.043, "structure_is_from": "the Materials Project"}], "energy_above_that_mixture_meV_per_atom": -18}, "structure": {"cell": {"a": 10.324}, "sites": [["Sr", "24e", 0.2517, 0, 0], ["Sn", "8c", 0.25, 0.25, 0.25], ["O", "4a", 0, 0, 0], ["N", "4b", 0.5, 0.5, 0.5]], "relaxed_in": "r²SCAN+rVV10", "before_relaxation": {"source": "a calculated one from the Materials Project", "space_group": "Fm-3m", "cell": {"a": 10.436}, "sites": [["Sr", "24e", 0.252, 0, 0], ["Sn", "8c", 0.25, 0.25, 0.25], ["O", "4a", 0, 0, 0], ["N", "4b", 0.5, 0.5, 0.5]]}}, "notes_on_the_results": {"notes": ["The formation energy is relative to fcc Sr (ferromagnetic in r²SCAN+rVV10, unlike the real metal; the moments lower it by about 8 meV per atom), grey Sn, O₂ molecules and N₂ molecules.", "No lower state came from starting with parallel or opposed spins."]}, "run_times": {"relaxation_and_ground_state": ["The learned potential PET-MAD, first guess at the structure, which DFT may not use (10 atoms): 17 s on 4 vCPUs (AMD EPYC).", "r²SCAN+rVV10 single point, 7 runs (10 atoms): from 7 s (128 k-points, light settings) to 15 s (5×5×5 k-mesh, spin-polarised, light settings) on 4 vCPUs (AMD EPYC), summing to 78 s.", "r²SCAN+rVV10 single point, 2 runs (20 atoms, 64 k-points, spin-polarised, light settings): 10 to 12 s each on 16 vCPUs (AMD EPYC).", "r²SCAN+rVV10 relaxation (10 atoms, 5×5×5 k-mesh, 5 steps): 14 s on 4 vCPUs (AMD EPYC).", "r²SCAN+rVV10 single point with band energies (10 atoms, 6×6×6 k-mesh, bands at 47 k-points): 7 s on 16 vCPUs (AMD EPYC).", "r²SCAN+rVV10 single point with density of states (10 atoms, 4×4×4 k-mesh, 8×8×8 k-mesh for the density of states): 11 s on 4 vCPUs (AMD EPYC).", "r²SCAN+rVV10+SOC single point with density of states (10 atoms, 4×4×4 k-mesh, 8×8×8 k-mesh for the density of states): 12 s on 16 vCPUs (AMD EPYC).", "Together these used 19 vCPU-minutes."]}}